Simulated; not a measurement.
{"formula": "Sr3Y(BO3)3", "space_group": "R-3", "property": "surface energy and band edges", "of": {"face": "(1 0 -1 1)", "termination": "half a plane of YO2, with O at 0.29 Å beneath it as cut"}, "method": {"name": "r²SCAN on a slab", "program": "dft"}, "notes": ["The cut leaves half of one plane on each side, and a face that ends in a whole plane can have very different values.", "The cut breaks 23.8 Sr–O (2.56 to 2.85 Å) and 5.1 Y–O (2.22 Å) bonds per nm², for the two new faces together.", "The slab is bare and stoichiometric. A learned potential (PET-OMat) chose its cut and starting positions, from which r²SCAN relaxed it.", "The remaining notes are on the crystal's structure and ground state.", "The gap in r²SCAN is typically 20 to 30% too narrow, by our tests."], "caution": "Some of these results are doubtful; see the notes after them.", "values": {"surface_energy_J_per_m2": null, "ionisation_energy_eV": null, "electron_affinity_eV": null}, "structure": {"cell": {"a": 12.372, "c": 9.382}, "sites": [["Sr", "18f", 0.0418, 0.4647, 0.3132], ["Y", "3a", 0, 0, 0], ["Y", "3b", 0, 0, 0.5], ["B", "18f", 0.0561, 0.2013, 0.2378], ["O", "18f", 0.0068, 0.7408, 0.8072], ["O", "18f", 0.0465, 0.8797, 0.1443], ["O", "18f", 0.0584, 0.1763, 0.3816]], "relaxed_in": "r²SCAN", "starting_structure": "a calculated one from the Materials Project", "slab": {"atoms": 128, "thickness_A": 14.1, "surface_cell": {"a": 7.8, "b": 15.53, "gamma": 104.0}}}, "ground_state": {"method": "r²SCAN", "program": "dft", "energy_above_hull_meV_per_atom": 7, "magnetic_order": "none"}, "notes_on_the_results": {"notes": ["More than 3.5 Å below the face, neighbouring atoms move 0.9 Å against each other as the slab relaxes, so it may no longer be a piece of this crystal. So its figures are unreliable, and none is given as a value."], "on_the_method": {"known_error": "None applies, since it gives no value."}}, "run_times": {"this_property": ["The learned potential PET-OMat, first guess at the structure, which DFT may not use (32 atoms): 18 s on 4 vCPUs (AMD EPYC).", "The learned potential PET-OMat, screening and relaxations of candidate slabs, 6 runs: from 8 s (at most 128 atoms) to 15 min (at most 128 atoms, 12 faces) on 16 vCPUs (Intel Xeon), summing to 33 min.", "r²SCAN relaxation in a fixed cell, 5 runs (cell with vacuum): from 39 s (64 atoms, 6 k-points, 7 steps) to 4.7 min (160 atoms, 3 k-points, 22 steps) on 16 vCPUs (AMD EPYC), summing to 13 min.", "r²SCAN single point, 13 runs: from 20 s (64 atoms, 24 k-points) to 13 min (160 atoms, 36 k-points, cell with vacuum) on 16 vCPUs (AMD EPYC), summing to 33 min.", "r²SCAN single point, 4 runs (32 atoms): from 17 s (54 k-points) to 28 s (36 k-points) on 4 vCPUs (AMD EPYC), summing to 91 s.", "r²SCAN single point with band energies (224 atoms, 3 k-points, bands at 11 k-points, cell with vacuum): 6.8 min on 16 vCPUs (AMD EPYC).", "r²SCAN single point with band energies (32 atoms, 3×3×3 k-mesh, bands at 1 k-point): 10 s on 4 vCPUs (AMD EPYC).", "HSE06 single point with band energies (32 atoms, 3×3×3 k-mesh, bands at 1 k-point): 31 s on 16 vCPUs (AMD EPYC).", "HSE06 single point (160 atoms, 2 k-points, cell with vacuum): 6.7 h on 32 vCPUs (Intel Xeon).", "Together these used 238 vCPU-hours.", "These runs were for 6 cuts of its faces together."]}}